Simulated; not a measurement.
{"formula": "Ca2FeWO6", "space_group": "P2_1/c", "property": "altermagnetism and spin splitting", "method": {"name": "r²SCAN+U (U = 2.5 eV on Fe and 3 eV on W)", "program": "dft", "known_error": "Its classing of a given order agreed with a second analysis for all 137 antiferromagnets in our tests, so it is as sure as the calculated order and structure."}, "notes": ["In the calculated order, spins are opposed in all of the Fe–Fe pairs at 5.45 Å and in none at 5.51 Å. The real crystal's pattern can be another.", "The values leave out spin–orbit coupling.", "The remaining notes are on the crystal's structure and ground state.", "In our tests on oxides, the gap in r²SCAN with a U missed measured ones by 0.5 eV on average, and was about as often too wide as too narrow.", "r²SCAN+U can choose the wrong magnetic order, or give one to a crystal that really has none."], "caution": "The crystal's structure or ground state is in some doubt; see the notes after the results.", "structure": {"cell": {"a": 5.445, "b": 5.675, "c": 9.448, "beta": 126.05}, "sites": [["Ca", "4e", 0.2629, 0.0599, 0.7473], ["Fe", "2a", 0, 0, 0], ["W", "2d", 0.5, 0, 0.5], ["O", "4e", 0.1588, 0.0317, 0.2576], ["O", "4e", 0.261, 0.6847, 0.0471], ["O", "4e", 0.3723, 0.2181, 0.0528]], "relaxed_in": "r²SCAN+U (U = 2.5 eV on Fe and 3 eV on W)", "starting_structure": "a calculated one from the Materials Project"}, "values": {"is_altermagnet": false, "largest_spin_moment_within_a_sphere_μB": 3.44, "best_other_order_less_best_altermagnet_meV_per_magnetic_atom": -5.0}, "ground_state": {"method": "r²SCAN+U", "program": "dft", "energy_above_hull_meV_per_atom": 0, "magnetic_order": "antiferromagnetic"}, "notes_on_the_results": {"notes": ["It isn't an altermagnet, since a translation takes one spin's atoms to the other's, which makes the two spins' bands the same at every k-point. Of the orders that were searched, the best altermagnet lies 5 meV per Fe higher. That compares the best order of each sort on the structure and k-points of the search's rougher runs, and so leaves out what each gains by relaxing.", "The remaining notes are on the crystal's structure and ground state.", "The lowest calculated mixture of competing phases rests on the fitted energy of Fe, with which that metal's compounds are usually off by 0.1 eV for each of its atoms, and seldom by over 0.3. Alloys and other metal-rich compounds of Fe are left out in r²SCAN+U, and one of them might lower the mixture."]}}